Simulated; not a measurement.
{"formula": "Sc2CoIn", "space_group": "P4/mmm", "property": "phonon-limited electrical resistivity", "method": {"name": "An attempt at harmonic phonons and their coupling to each spin's electrons by linear response in PBEsol, without spin–orbit coupling, and then at the Boltzmann equation with the spins held as they came out, whose result our own script scales to the converged plasma energies", "program": "dft"}, "notes": ["Magnons and disorder of the spins are left out. They add to the resistivity and mix the two spins' currents, the more so the nearer the ordering temperature is, which isn't calculated here.", "These numbers are for spins that are held in order, which can itself make directions differ. If the real crystal orders only below 300 K, or not at all, then at 300 K its current isn't polarised, and any disordered moments may scatter more than the phonons do.", "It's in PBEsol since we don't run r²SCAN's linear response on magnets.", "The remaining notes are on the crystal's structure and ground state.", "r²SCAN can give a metal moments that are too large, or that the real one lacks, and can choose the wrong order."], "caution": "Some of these results are doubtful; see the notes after them.", "structure": {"cell": {"a": 3.276, "c": 7.121}, "sites": [["Sc", "2g", 0, 0, 0.2111], ["Co", "1c", 0.5, 0.5, 0], ["In", "1d", 0.5, 0.5, 0.5]], "relaxed_in": "r²SCAN", "starting_structure": "a calculated one from the Open Quantum Materials Database"}, "values": {"resistivity_300K_microohm_cm": null}, "ground_state": {"method": "r²SCAN", "program": "dft", "energy_above_hull_meV_per_atom": 0, "magnetic_order": "ferromagnetic", "kind_of_order_is_decided_in_this_method": false}, "notes_on_the_results": {"notes": ["No value is given. PBEsol loses or turns 57% of its moments, so the response would be of another state than the ground state's. Either state may be the real one.", "The run's numbers follow all the same. They may be far off.", "The DFT code relaxed the crystal again in PBEsol, starting from the ground state's magnetic order, where its volume is 4.7% smaller and its cell's proportions change by 9%. The moments within its atoms' spheres are 58% below the ground state's, and its net moment is 0.47 μB per formula unit, against the ground state's 1.01. Linear response gave its harmonic phonons and their coupling to each spin's electrons, on a mesh that stands for a supercell 15 Å wide.", "With the spins held as they came out, the Boltzmann equation gives a perfect crystal 19.3 μΩ cm from phonons at 300 K, as the inverse of its mean conductivity. It is 17.3 in the plane of a and b, and 25.2 along c. The mean free path, weighted by the current, is 9.47 nm.", "Carriers, in PBEsol: those of the majority spin have a plasma energy of 3.35 eV and 0.27 states per eV per atom, with λ = 0.26 and λ_tr = 0.32. Those of the minority have a plasma energy of 2.45 eV and 0.16 states per eV per atom, with λ = 0.23 and λ_tr = 0.26. λ_tr counts each collision by how much it turns the current.", "By Ziman's formula, each spin's conductivity goes as its plasma energy squared over λ_tr. If only phonons scatter, and no collision flips a spin, the current's spin polarisation is then +20% in the mean over directions, and runs from +8% to +24% with the direction.", "By Drude's formula, the resistivity is scaled from the plasma energies on the Fermi surface's mesh to the converged ones. On half as many points along each axis of that mesh, it differs by up to 1%. For any spin that carries much of the current, the full mesh's density of states is within 3% of the converged one. There were 2 runs, in which the phonons' mesh, the k-points and the Fermi surface's mesh stood for supercells of the following widths. At 12, 35 and 116 Å, the run couldn't be completed. The run at 15, 45 and 119 Å gave this result. At q = (0, 0, 0.5), q = (0.5, 0, 0) and q = (0.5, 0.5, 0.5) in the reciprocal axes of the cell that is given, where a distortion would double the primitive cell, the phonons are merely interpolated, so an instability there could be missed.", "The remaining notes are on the crystal's structure and ground state.", "The magnetic order is undecided, since the lowest states are too close to rank with confidence."], "on_the_method": {"known_error": "It leaves out magnons and disorder of the spins, and in our tests it gave 0.24 to 0.79 times the measured resistivities of seven magnets that are ordered at 300 K, and Fe's current a polarisation of 21%, against 77% measured in a film (arXiv:2412.20531). Those runs had passed the checks that this one failed."}}, "run_times": {"this_property": ["PBEsol single point (4 atoms, 128 k-points, spin-polarised): 8 s on 4 vCPUs (Intel Xeon).", "PBEsol relaxation (4 atoms, 486 k-points, spin-polarised, 8 steps): 10 s on 4 vCPUs (AMD EPYC).", "PBEsol relaxation (4 atoms, 2,890 k-points, spin-polarised, 5 steps): 10 s on 16 vCPUs (AMD EPYC).", "PBEsol DFPT electron–phonon coupling with its ground state and Boltzmann resistivity, stopped by an error (4 atoms, 432 k-points, 16-point q-mesh, spin-polarised): 5.0 min on 16 vCPUs (AMD EPYC).", "PBEsol DFPT electron–phonon coupling with its ground state and Boltzmann resistivity (4 atoms, 972 k-points, 36-point q-mesh, 18,432-point fine k- and q-mesh, spin-polarised): 16 min on 60 vCPUs (Intel Xeon).", "Together these used 18 vCPU-hours."]}}